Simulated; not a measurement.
{"formula": "BaLaAgSe2S", "space_group": "Cmcm", "property": "point defect", "of": {"defect": "Ba vacancy"}, "method": {"name": "DD-RSH-CAM supercell at one k-point, with the atoms held where r²SCAN+rVV10 left them after a search in PBEsol, and corrected for its size", "program": "VASP 6.6.1, with our DFT code for the band gap and the permittivities, and pydefect 0.10.1 for the correction"}, "notes": ["Charges from +4 to −2 were calculated, in a supercell of 48 atoms whose images lie 9.6 Å apart. There, at one mean-value k-point, away from Γ, VASP relaxed 37 defect structures with PBEsol, and then, with r²SCAN+rVV10, the best at each charge that the defect held. A relaxation stops, often at its first step in the second functional, once it is predicted to gain under 4 meV more in the first or 8 meV in the second, and that gain is counted. One that runs out of steps may have up to 50 meV left. The size correction (after Kumagai and Oba) uses a static permittivity of 12.4 to 15.5 by axis.", "Only the nearest neighbours are listed, so longer bonds may be left out.", "The remaining notes are on the crystal's structure and ground state.", "r²SCAN+rVV10 puts Cu's and Ag's filled d levels too high, so such a compound's gap is typically 0.6 to 1.1 eV too narrow, and can close."], "caution": "Some of these results are doubtful; see the notes after them.", "values": {"host_band_gap_eV": 2.61, "stable_charges": null, "transition_levels": [{"charges": "+2/0", "above_valence_band_eV": null, "below_conduction_band_eV": null}, {"charges": "0/-2", "above_valence_band_eV": 0.58, "below_conduction_band_eV": 2.03}]}, "structure": {"cell": {"a": 4.343, "b": 14.02, "c": 10.804}, "sites": [["Ag", "4c", 0, 0.4732, 0.25], ["Ba", "4c", 0, 0.7399, 0.25], ["La", "4a", 0, 0, 0], ["Se", "8f", 0, 0.3567, 0.0588], ["S", "4c", 0, 0.0755, 0.25]], "relaxed_in": "r²SCAN+rVV10", "starting_structure": "a calculated one from the Open Quantum Materials Database"}, "ground_state": {"method": "r²SCAN+rVV10", "program": "our DFT code", "energy_above_hull_meV_per_atom": 0, "magnetic_order": "none"}, "notes_on_the_results": {"notes": ["VASP then ran DD-RSH-CAM on five of the defect's structures and on the perfect cell, with the atoms held. Those are the states that were stable in r²SCAN or might become so, and the hybrid hasn't tested any other charge. The valence-band top is the perfect cell's highest level, moved by r²SCAN's step from its k-point to the true top, and the gap of 2.6 eV is DD-RSH-CAM's by our DFT code. DD-RSH-CAM's share of exact exchange falls from 100% at short range to 16% at long range, which is the inverse of the crystal's electronic permittivity, and is half way between at 0.4 Å.", "As the Fermi level rises through the gap, the defect's charge seems to go from +2 to 0, then −2. (+2/0) isn't settled: at a charge of +1, its electron might trap itself in so polar a crystal, and no distortion that would trap it was calculated. Whatever that state's energy, the charges +2 and 0 cross 0.55 eV above the valence-band top and 2.06 eV below the conduction-band bottom. The charge of 0 may not be stable at all, since the state at a charge of +1 may lie lower. (0/−2) lies 0.58 eV above the valence-band top and 2.03 eV below the conduction-band bottom. It takes more than one electron at once, but there the charge −1 lies 0.08 eV higher, so near that a negative U isn't shown.", "Counting from the valence-band top, the study from r²SCAN+rVV10's energies, in HSE06's gap of 2.3 eV, has (+2/−1) unsettled at 0.10 eV; (−1/−2) at 0.55 eV. That puts (−1/−2) 1.76 eV below HSE06's conduction-band bottom. That study's energy at a charge of −1 isn't plain r²SCAN's, whose self-interaction tends to spread a carrier. The trapped hole's energy is taken from its orbital, as calculated in the same structure without that carrier. Not all of that study's levels are settled.", "At a charge of −2, its 2 nearest S (at first 3.17 Å away) move about 0.05 Å outwards, its 6 nearest Se (at first 3.41 to 3.60 Å away) move about 0.1 Å outwards, and its nearest Ag (at first 3.74 Å away) moves by under 0.05 Å on average. At a charge of 0, its 2 nearest S (at first 3.17 Å away) move by up to 0.1 Å outwards and 0.3 Å inwards, its 6 nearest Se (at first 3.41 to 3.60 Å away) move by up to 0.1 Å outwards and 0.6 Å inwards, and its nearest Ag (at first 3.74 Å away) moves by under 0.05 Å on average, and two Se have formed a bond of 2.51 Å. At a charge of +2, one Se atom nearby moves 2.8 Å, into the empty site, and then has 1 S at 2.30 Å and 1 Se at 2.40 Å.", "With self-interaction taken out, the study in r²SCAN traps a hole 0.55 eV from the valence-band top, at a charge of −1. Methods can differ by half an eV or more on such a carrier, even on one structure.", "At a charge of 0 or above, the vacancy's holes can bond the anions around it in many ways. So further starting structures brought those anions together, or moved one towards the empty site. The most promising new structures, if any, were also relaxed in r²SCAN+rVV10, and count where it finds them clearly lower. A still lower one isn't ruled out. Much of the conduction-band bottom lies on La, whose 4f levels r²SCAN+rVV10 misplaces, so the defect's levels are less sure than usual."], "on_the_method": {"known_error": "This sort of defect wasn't checked systematically, but donors' levels deeper than 0.1 eV were 0.4 eV from measured ones on average, and anion vacancies' 0.2 eV."}}, "run_times": {"this_property": ["Our DFT code, r²SCAN DFPT permittivity and Born charges with their ground state (12 atoms, 48 k-points, further k-points of its own for the field's response): 38 s on 16 vCPUs (AMD EPYC).", "Our DFT code, RPA@r²SCAN dielectric matrix at one q-point with its ground state (12 atoms, 3 k-points, 1,372 empty bands, 150 eV screening cutoff): 59 s on 16 vCPUs (Intel Xeon).", "Our DFT code, DD-RSH-CAM single point (12 atoms, 48 k-points): 2.3 min on 16 vCPUs (AMD EPYC).", "Our DFT code, DD-RSH-CAM's screened stand-in single point with band energies (12 atoms, 48 k-points, bands at 2 k-points): 2.0 min on 16 vCPUs (AMD EPYC).", "Our DFT code, r²SCAN single point, 2 runs (12 atoms): 12 s (48 k-points) and 18 s (144 k-points) on 4 vCPUs (AMD EPYC).", "Our DFT code, r²SCAN single point with band energies (12 atoms, 48 k-points, bands at 52 k-points): 10 s on 16 vCPUs (AMD EPYC).", "Our DFT code, r²SCAN single point with band energies, 2 runs (12 atoms, 48 k-points): 13 s (bands at 16 k-points) and 14 s (bands at 8 k-points) on 4 vCPUs (AMD EPYC).", "Our DFT code, HSE06 single point with band energies (12 atoms, 48 k-points, bands at 2 k-points): 4.6 min on 16 vCPUs (Intel Xeon).", "Our DFT code, r²SCAN single point with band energies (12 atoms, 81 k-points, bands at 4 k-points): 21 s on 4 vCPUs (Intel Xeon).", "Our DFT code, r²SCAN DFPT Γ-point phonons, permittivity and Born charges with their ground state (12 atoms, 48 k-points, further k-points of its own for the field's response): 55 s on 16 vCPUs (AMD EPYC).", "pydefect, finite-size charge corrections, 48 runs: 2 to 4 s each on 4 vCPUs, summing to 1.9 min.", "Its runs, timed or not, include those on the perfect crystal, and the semilocal search for the defect's structures."]}}